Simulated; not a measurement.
{"formula": "NaZn2AlSe4", "space_group": "I-42m", "property": "spin–orbit splittings at the band edges", "method": {"name": "r²SCAN with spin–orbit coupling", "program": "dft", "known_error": "In our tests on 11 semiconductors with no atom heavier than tellurium, r²SCAN's split-off energies were typically 5% under the measured ones (in Carrier and Wei, arXiv:cond-mat/0403409), while its gaps are usually too narrow, and its spin splittings have had only one test against measurement (Sakano et al., arXiv:1205.3005)."}, "notes": ["The bands, and so the gap, were made self-consistent with spin–orbit coupling, with no atom moved.", "The remaining notes are on the crystal's structure and ground state.", "The gap in r²SCAN+rVV10 is typically 20 to 30% too narrow, by our tests."], "values": {"r²SCAN_gap_without_the_coupling_eV": 2.2, "r²SCAN_gap_with_the_coupling_eV": 2.11, "valence_top_at": "Γ", "conduction_bottom_at": "Γ", "valence_split_off_energy_eV": 0.37, "valence_spin_splitting_meV": 4, "valence_spin_splitting_coefficient_α_eV_Å": 0.14, "conduction_spin_splitting_meV": 0, "conduction_spin_splitting_coefficient_α_eV_Å": "under 0.05"}, "structure": {"cell": {"a": 5.963, "c": 10.886}, "sites": [["Na", "2a", 0, 0, 0], ["Zn", "4d", 0, 0.5, 0.25], ["Al", "2b", 0, 0, 0.5], ["Se", "8i", 0.2257, 0.2257, 0.3683]], "relaxed_in": "r²SCAN+rVV10", "starting_structure": "a calculated one from the Alexandria database"}, "ground_state": {"method": "r²SCAN+rVV10", "program": "dft", "energy_above_hull_meV_per_atom": 55, "magnetic_order": "none"}, "notes_on_the_results": {"notes": ["Without the coupling, the valence edge at Γ has three levels within 142 meV. With it, the second pair of levels there lies 107 meV lower than the first, and the third 436 meV lower. That fits one threefold level which the crystal field has split, with a split-off energy of 366 meV, though the levels' orbitals weren't examined.", "Without the coupling, the conduction edge isn't a threefold level that lies clear of the other bands, so it gets no split-off energy.", "Spins at the valence edge: the band's two branches lie 4.3 meV apart. The edge lies 0.015 Å⁻¹ from Γ, where time reversal makes them meet, and under 1 meV higher than the band there. Near Γ they part by 2αk, with a linear coefficient α of 0.14 eV Å across [0 0 1] and next to nothing along it. The spins turn the opposite way to k as k goes round the point, in Dresselhaus's pattern. Their component along any one axis makes up at most 50% of their squared length, with each direction of k weighted by its splitting squared. Rashba's pattern makes up 0% of the spins' squared length, with the same weights.", "Spins at the conduction edge: the band's two branches lie within 1 meV of each other. Near Γ they have no splitting that is linear in k, or one with a coefficient under 0.05 eV Å. The fit gives about 0.009, which is too small to be resolved here."]}, "run_times": {"this_property": ["r²SCAN single point, 2 runs (8 atoms): 8 s (75 k-points) and 12 s (200 k-points) on 4 vCPUs (Intel Xeon).", "r²SCAN single point with band energies, 2 runs (8 atoms, 75 k-points): 11 s (bands at 3 k-points) and 16 s (bands at 49 k-points) on 4 vCPUs (Intel Xeon).", "r²SCAN+SOC single point with band energies (8 atoms, 75 k-points, with a search for the band edges over many further k-points): 33 s on 16 vCPUs (Intel Xeon).", "Together these used 12 vCPU-minutes."]}}